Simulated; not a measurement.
{"material": "amorphous B₀.₇Ga₀.₃O₁.₂₉N₀.₁₄ on GaAs", "family": "amorphous insulators on silicon, germanium and other cubic channels", "design": {"channel": "GaAs", "host": "B", "guest": "Ga", "share": 0.3, "nitrogen": 0.1}, "what": "one periodic stack of amorphous B₀.₇Ga₀.₃O₁.₂₉N₀.₁₄ and GaAs(001), with two interfaces", "formula": "Ga69As40B48N11O99", "method": "A stack is periodic, with two abrupt interfaces on GaAs(001), and has no native oxide, interlayer, hydrogen or fixed charge. Both of the channel's faces end in Ga. The insulator has just enough extra anions to take the electrons of the faces' cut bonds. The insulator was melted and quenched between the faces by the learned potential PET-MAD, with every mass set to 25 u, under restraints that keep the channel whole, its back bonds free of anions, the anions apart and the film unpolarised. Then r²SCAN relaxed it for up to about eight steps at one k-point, with the channel's inner planes held, and lined up the two sides by the potentials at their atoms. The insulator's edges are medians over 6 cells of the glass alone, which PET-MAD quenched and r²SCAN relaxed. They are from PBE0 with 1/ε∞ of exact exchange, in one snapshot of PET-MAD's zero-point and 300 K vibrations. The channel's edges are HSE06's at r²SCAN's lattice, with the valence edge raised as spin–orbit coupling raises r²SCAN's. The code is our DFT code, but for the channel's lattice and spin–orbit shift and the glass's ε∞, which are VASP's.", "check_against_measurements": {"summary": "This method failed its check, against internal photoemission from one group on 12 channels and photoemission from seven groups on silicon. Between channels, a change in the insulator's conduction edge over the channel's valence edge was 0.68 eV off (root mean square), where 0.5 was allowed and predicting no change gives 0.70. A change of insulator was 0.69 eV off for electrons, against 0.64, and 0.87 for holes, against 0.92. Without silica, both were about twice as far off as predicting no change. Against internal photoemission, the conduction edges of insulators other than silica lay 0.5 eV too low on silicon, on average, and 0.5 eV too high on germanium. Barriers for holes were 0.7 eV too high on average, and Al₂O₃'s and HfO₂'s on silicon 0.9 to 2.3 eV too high. Nine of the alloy channels weren't compared, SiGe among them. The channel's gap, which the barrier for electrons subtracts, is unchecked, as are the density, the permittivity and the bonds.", "properties": {}}, "caveats": ["The potential feels no long-range field, and it sets where the ions near the interface end up, and so the interface's dipole. Melting eight pairs again in r²SCAN moved their mean barriers by up to 0.7 eV, and the standard errors leave that out.", "A stack has a gap if r²SCAN gives it over 0.3 eV at its one k-point. The others are averaged in, and the mean is unsound if they are the majority.", "By our own rule, a cell is partly crystallised if its cations' strongest Bragg peak is over half a perfect crystal's. Glassy ones have 0.15 to 0.4 of it, and some lie between.", "The hybrid's gaps of these glasses can miss those of real films by about 2 eV either way. Silica's is 9.9 eV against a measured 8.9 (Afanas'ev and Stesmans, 2000)."], "this_stack": {"electron_barrier_ev": 1.62, "hole_barrier_ev": 4.311, "r2scan_gap_at_one_k_point_ev": 1.657}, "mean_of_all_stacks": {"electron_barrier_ev": 2.097, "hole_barrier_ev": 3.828, "percent_with_a_gap": 80.0}, "partly_crystallised": false, "strongest_bragg_peak_of_the_cations": 0.163, "mean_atom_of_the_channel_faces": {"bonds_to_insulator_anions": 2.0, "bonds_to_insulator_cations": 0.062, "bonds_along_the_face": 0.0, "share_with_under_four_bonds": 0.0}, "largest_force_left_ev_angstrom": 0.055, "quench_ps": 14.4, "structure_from_learned_potential": {"lattice_angstrom": [[11.336, 0.0, 0.0], [0.0, 11.336, 0.0], [0.0, 0.0, 33.593]], "sites_fractional": [["Ga", 0.0117, 0.0031, 0.4183], ["Ga", 0.2294, 0.22, 0.4178], ["Ga", 0.0066, 0.5118, 0.4139], ["Ga", 0.2695, 0.7623, 0.4142], ["Ga", 0.4902, 0.9793, 0.4193], ["Ga", 0.7451, 0.2423, 0.4261], ["Ga", 0.4988, 0.4856, 0.4218], ["Ga", 0.773, 0.7731, 0.4289], ["As", 0.124, 0.3681, 0.3785], ["As", 0.3809, 0.123, 0.379], ["As", 0.1243, 0.8709, 0.3763], ["As", 0.385, 0.6202, 0.3785], ["As", 0.631, 0.3697, 0.3808], ["As", 0.876, 0.1273, 0.3811], ["As", 0.6337, 0.8721, 0.3789], ["As", 0.8675, 0.6326, 0.3796], ["Ga", 0.9971, 0.2474, 0.3366], ["Ga", 0.2519, 0.001, 0.337], ["Ga", 0.9971, 0.7492, 0.3362], ["Ga", 0.2523, 0.5, 0.3376], ["Ga", 0.5032, 0.2515, 0.3378], ["Ga", 0.7527, 0.0021, 0.3377], ["Ga", 0.5058, 0.7492, 0.3369], ["Ga", 0.7466, 0.4991, 0.3379], ["As", 0.125, 0.125, 0.2953], ["As", 0.375, 0.375, 0.2953], ["As", 0.125, 0.625, 0.2953], ["As", 0.375, 0.875, 0.2953], ["As", 0.625, 0.125, 0.2953], ["As", 0.875, 0.375, 0.2953], ["As", 0.625, 0.625, 0.2953], ["As", 0.875, 0.875, 0.2953], ["Ga", 0.0, 0.0, 0.2531], ["Ga", 0.25, 0.25, 0.2531], ["Ga", 0.0, 0.5, 0.2531], ["Ga", 0.25, 0.75, 0.2531], ["Ga", 0.5, 0.0, 0.2531], ["Ga", 0.75, 0.25, 0.2531], ["Ga", 0.5, 0.5, 0.2531], ["Ga", 0.75, 0.75, 0.2531], ["As", 0.125, 0.375, 0.2109], ["As", 0.375, 0.125, 0.2109], ["As", 0.125, 0.875, 0.2109], ["As", 0.375, 0.625, 0.2109], ["As", 0.625, 0.375, 0.2109], ["As", 0.875, 0.125, 0.2109], ["As", 0.625, 0.875, 0.2109], ["As", 0.875, 0.625, 0.2109], ["Ga", 0.0, 0.25, 0.1687], ["Ga", 0.25, 0.0, 0.1687], ["Ga", 0.0, 0.75, 0.1687], ["Ga", 0.25, 0.5, 0.1687], ["Ga", 0.5, 0.25, 0.1687], ["Ga", 0.75, 0.0, 0.1687], ["Ga", 0.5, 0.75, 0.1687], ["Ga", 0.75, 0.5, 0.1687], ["As", 0.125, 0.125, 0.1265], ["As", 0.375, 0.375, 0.1265], ["As", 0.125, 0.625, 0.1265], ["As", 0.375, 0.875, 0.1265], ["As", 0.625, 0.125, 0.1265], ["As", 0.875, 0.375, 0.1265], ["As", 0.625, 0.625, 0.1265], ["As", 0.875, 0.875, 0.1265], ["Ga", 0.0015, 0.9982, 0.083], ["Ga", 0.2491, 0.2524, 0.0842], ["Ga", 0.004, 0.4997, 0.085], ["Ga", 0.2512, 0.7513, 0.0813], ["Ga", 0.4988, 0.0026, 0.0813], ["Ga", 0.7501, 0.2442, 0.0839], ["Ga", 0.4985, 0.5001, 0.0844], ["Ga", 0.7484, 0.753, 0.085], ["As", 0.1237, 0.3768, 0.0426], ["As", 0.3711, 0.1348, 0.0401], ["As", 0.128, 0.8825, 0.0366], ["As", 0.3773, 0.622, 0.0403], ["As", 0.6129, 0.3611, 0.0432], ["As", 0.8738, 0.1192, 0.0418], ["As", 0.6297, 0.8731, 0.0393], ["As", 0.8858, 0.636, 0.0447], ["Ga", 0.0053, 0.2417, 0.0015], ["Ga", 0.2191, 0.0502, 0.9962], ["Ga", 0.9857, 0.7773, 0.9943], ["Ga", 0.258, 0.4859, 0.9981], ["Ga", 0.4582, 0.2801, 0.9932], ["Ga", 0.7727, 0.9806, 0.9965], ["Ga", 0.5221, 0.7271, 0.9994], ["Ga", 0.7407, 0.5048, 0.0175], ["O", 0.4662, 0.9761, 0.5562], ["Ga", 0.1857, 0.4724, 0.5388], ["O", 0.0938, 0.003, 0.796], ["O", 0.4413, 0.8467, 0.636], ["B", 0.1852, 0.0708, 0.7847], ["O", 0.6974, 0.7628, 0.7636], ["B", 0.5432, 0.5953, 0.8685], ["O", 0.8779, 0.8778, 0.9671], ["O", 0.5226, 0.4364, 0.6342], ["Ga", 0.9102, 0.7592, 0.821], ["B", 0.5912, 0.9643, 0.7197], ["O", 0.6208, 0.5931, 0.5242], ["Ga", 0.334, 0.8721, 0.4895], ["O", 0.8266, 0.7432, 0.8684], ["B", 0.7615, 0.3608, 0.6635], ["O", 0.2493, 0.7224, 0.4697], ["O", 0.6582, 0.614, 0.8573], ["B", 0.3463, 0.2744, 0.6673], ["B", 0.7672, 0.6622, 0.7635], ["B", 0.9336, 0.8295, 0.4828], ["O", 0.2571, 0.2574, 0.472], ["N", 0.7107, 0.9629, 0.736], ["O", 0.9908, 0.855, 0.5168], ["B", 0.5307, 0.3344, 0.7537], ["Ga", 0.2189, 0.2427, 0.6016], ["O", 0.476, 0.7689, 0.9511], ["B", 0.7574, 0.264, 0.5954], ["O", 0.4379, 0.7401, 0.5762], ["B", 0.1435, 0.5021, 0.7757], ["O", 0.9003, 0.3297, 0.9709], ["Ga", 0.5496, 0.9138, 0.5963], ["B", 0.3869, 0.7579, 0.6123], ["O", 0.4183, 0.3069, 0.8365], ["O", 0.873, 0.2681, 0.5872], ["O", 0.8871, 0.7169, 0.4776], ["Ga", 0.357, 0.9211, 0.8524], ["B", 0.2608, 0.1667, 0.7249], ["Ga", 0.7494, 0.2068, 0.5168], ["B", 0.1195, 0.9039, 0.8804], ["B", 0.9156, 0.359, 0.4797], ["Ga", 0.2029, 0.0983, 0.4919], ["O", 0.92, 0.4729, 0.4617], ["O", 0.1723, 0.5732, 0.5802], ["O", 0.4394, 0.6523, 0.7811], ["O", 0.5403, 0.2242, 0.952], ["B", 0.0943, 0.9028, 0.5314], ["B", 0.1644, 0.9799, 0.6015], ["O", 0.394, 0.3828, 0.4437], ["O", 0.459, 0.2391, 0.6811], ["N", 0.2068, 0.8506, 0.8549], ["O", 0.5126, 0.8784, 0.7223], ["O", 0.6643, 0.806, 0.5828], ["O", 0.4686, 0.7872, 0.4992], ["O", 0.2183, 0.0857, 0.5936], ["O", 0.0023, 0.4863, 0.938], ["O", 0.6585, 0.7497, 0.4755], ["O", 0.3304, 0.0744, 0.882], ["O", 0.5027, 0.1783, 0.6034], ["B", 0.171, 0.782, 0.8227], ["B", 0.7215, 0.5988, 0.9526], ["B", 0.4734, 0.1579, 0.7157], ["Ga", 0.9872, 0.9574, 0.7594], ["N", 0.2435, 0.2477, 0.6916], ["B", 0.7366, 0.6746, 0.8809], ["B", 0.4092, 0.4289, 0.6186], ["B", 0.9445, 0.6301, 0.677], ["N", 0.5751, 0.9487, 0.4667], ["O", 0.7225, 0.582, 0.7333], ["B", 0.7788, 0.5583, 0.6941], ["N", 0.5103, 0.4464, 0.7605], ["O", 0.1746, 0.2863, 0.8389], ["O", 0.2614, 0.7816, 0.7025], ["Ga", 0.4203, 0.789, 0.69], ["O", 0.4739, 0.662, 0.8901], ["Ga", 0.945, 0.5864, 0.5032], ["O", 0.1713, 0.1374, 0.7498], ["O", 0.0028, 0.8749, 0.8767], ["B", 0.4895, 0.367, 0.8621], ["O", 0.6029, 0.5601, 0.4542], ["B", 0.5787, 0.2291, 0.9151], ["N", 0.7083, 0.472, 0.6696], ["B", 0.9142, 0.5712, 0.5862], ["O", 0.6441, 0.6043, 0.6161], ["O", 0.3687, 0.1169, 0.731], ["B", 0.2727, 0.5926, 0.6002], ["B", 0.2642, 0.0334, 0.9159], ["O", 0.2882, 0.076, 0.8064], ["O", 0.0145, 0.3376, 0.5018], ["O", 0.9071, 0.899, 0.45], ["O", 0.0926, 0.2797, 0.6401], ["O", 0.7757, 0.071, 0.6767], ["O", 0.0049, 0.6932, 0.9485], ["Ga", 0.9983, 0.3613, 0.6007], ["B", 0.3233, 0.3632, 0.4756], ["O", 0.5462, 0.226, 0.7468], ["O", 0.9206, 0.5147, 0.5496], ["O", 0.3602, 0.045, 0.5009], ["O", 0.1618, 0.9293, 0.638], ["Ga", 0.5867, 0.1585, 0.6488], ["B", 0.3831, 0.7573, 0.7943], ["O", 0.1015, 0.1406, 0.9772], ["O", 0.8515, 0.8862, 0.7875], ["O", 0.9054, 0.0653, 0.7314], ["B", 0.7042, 0.0551, 0.9167], ["O", 0.1797, 0.9278, 0.5028], ["O", 0.883, 0.6849, 0.5886], ["Ga", 0.5475, 0.5951, 0.737], ["O", 0.0807, 0.1466, 0.5229], ["Ga", 0.3049, 0.19, 0.8441], ["Ga", 0.1576, 0.7368, 0.7433], ["B", 0.8015, 0.0366, 0.716], ["B", 0.4711, 0.7736, 0.9115], ["O", 0.9388, 0.4998, 0.6186], ["O", 0.913, 0.5206, 0.7013], ["O", 0.4894, 0.4914, 0.8505], ["B", 0.7483, 0.983, 0.6495], ["O", 0.5557, 0.3334, 0.892], ["O", 0.4589, 0.8728, 0.8908], ["N", 0.123, 0.3276, 0.5623], ["O", 0.8655, 0.3268, 0.6811], ["N", 0.6753, 0.242, 0.5645], ["B", 0.1601, 0.3762, 0.8155], ["O", 0.0663, 0.7333, 0.8127], ["B", 0.6515, 0.0457, 0.4724], ["N", 0.2876, 0.6939, 0.6255], ["B", 0.5553, 0.2004, 0.5685], ["B", 0.9059, 0.4356, 0.9543], ["O", 0.6445, 0.1452, 0.8964], ["O", 0.3119, 0.0367, 0.9517], ["Ga", 0.1697, 0.7762, 0.654], ["O", 0.6496, 0.0149, 0.6264], ["O", 0.111, 0.5909, 0.503], ["B", 0.5656, 0.8336, 0.4823], ["O", 0.5546, 0.0715, 0.6987], ["O", 0.1542, 0.9853, 0.9084], ["O", 0.0361, 0.8297, 0.7325], ["N", 0.3334, 0.3323, 0.6298], ["O", 0.4356, 0.8494, 0.8095], ["Ga", 0.5796, 0.6698, 0.5685], ["O", 0.6497, 0.6158, 0.9847], ["O", 0.2478, 0.4672, 0.8014], ["O", 0.1335, 0.0953, 0.4403], ["O", 0.8055, 0.882, 0.6473], ["B", 0.129, 0.2964, 0.6787], ["O", 0.3067, 0.4405, 0.5055], ["O", 0.3526, 0.8932, 0.4339], ["B", 0.9489, 0.4018, 0.6957], ["Ga", 0.8789, 0.8785, 0.9109], ["O", 0.0678, 0.4198, 0.7927], ["O", 0.8246, 0.6641, 0.6729], ["O", 0.0458, 0.6748, 0.668], ["Ga", 0.7729, 0.7459, 0.6209], ["O", 0.1089, 0.9166, 0.5705], ["O", 0.2567, 0.7503, 0.7915], ["O", 0.7661, 0.977, 0.8939], ["O", 0.637, 0.1326, 0.4435], ["O", 0.1742, 0.5806, 0.9645], ["O", 0.4922, 0.1762, 0.5337], ["O", 0.7947, 0.501, 0.9583], ["O", 0.8556, 0.6385, 0.7872], ["O", 0.122, 0.6124, 0.4324], ["O", 0.7196, 0.6712, 0.9212], ["B", 0.7508, 0.8732, 0.764], ["B", 0.064, 0.5881, 0.9503], ["B", 0.4405, 0.0663, 0.5318], ["O", 0.0607, 0.3672, 0.7028], ["Ga", 0.4085, 0.4952, 0.8011], ["B", 0.07, 0.2627, 0.5286], ["O", 0.1425, 0.5757, 0.7464], ["O", 0.3697, 0.5158, 0.5936], ["O", 0.7121, 0.2769, 0.6361], ["O", 0.7249, 0.0543, 0.5043], ["B", 0.1628, 0.6392, 0.4693], ["N", 0.816, 0.287, 0.4751], ["B", 0.6169, 0.5095, 0.6397], ["O", 0.4955, 0.6469, 0.6912], ["O", 0.7006, 0.0541, 0.9568], ["O", 0.3633, 0.3925, 0.9741], ["B", 0.621, 0.6275, 0.486]]}, "structure_after_r2scan": {"lattice_angstrom": [[11.336, 0.0, 0.0], [0.0, 11.336, 0.0], [0.0, 0.0, 33.593]], "sites_fractional": [["Ga", 0.0073, 0.0001, 0.4183], ["Ga", 0.2245, 0.2202, 0.4183], ["Ga", 0.0038, 0.5123, 0.4147], ["Ga", 0.2665, 0.7603, 0.4155], ["Ga", 0.4863, 0.9794, 0.4204], ["Ga", 0.7408, 0.2402, 0.4263], ["Ga", 0.4973, 0.4845, 0.4226], ["Ga", 0.7687, 0.7777, 0.4284], ["As", 0.1203, 0.3682, 0.3793], ["As", 0.3769, 0.123, 0.3802], ["As", 0.1222, 0.8686, 0.3771], ["As", 0.3831, 0.6195, 0.3798], ["As", 0.6284, 0.369, 0.3811], ["As", 0.8735, 0.1264, 0.3815], ["As", 0.6297, 0.8732, 0.3793], ["As", 0.864, 0.6331, 0.3808], ["Ga", 0.9957, 0.2461, 0.3367], ["Ga", 0.2505, 0.9999, 0.3374], ["Ga", 0.9952, 0.747, 0.3365], ["Ga", 0.2511, 0.4992, 0.338], ["Ga", 0.5009, 0.2498, 0.338], ["Ga", 0.751, 0.001, 0.3376], ["Ga", 0.5037, 0.7477, 0.3372], ["Ga", 0.7456, 0.4982, 0.3382], ["As", 0.125, 0.125, 0.2953], ["As", 0.375, 0.375, 0.2953], ["As", 0.125, 0.625, 0.2953], ["As", 0.375, 0.875, 0.2953], ["As", 0.625, 0.125, 0.2953], ["As", 0.875, 0.375, 0.2953], ["As", 0.625, 0.625, 0.2953], ["As", 0.875, 0.875, 0.2953], ["Ga", 0.0, 0.0, 0.2531], ["Ga", 0.25, 0.25, 0.2531], ["Ga", 0.0, 0.5, 0.2531], ["Ga", 0.25, 0.75, 0.2531], ["Ga", 0.5, 0.0, 0.2531], ["Ga", 0.75, 0.25, 0.2531], ["Ga", 0.5, 0.5, 0.2531], ["Ga", 0.75, 0.75, 0.2531], ["As", 0.125, 0.375, 0.2109], ["As", 0.375, 0.125, 0.2109], ["As", 0.125, 0.875, 0.2109], ["As", 0.375, 0.625, 0.2109], ["As", 0.625, 0.375, 0.2109], ["As", 0.875, 0.125, 0.2109], ["As", 0.625, 0.875, 0.2109], ["As", 0.875, 0.625, 0.2109], ["Ga", 0.0, 0.25, 0.1687], ["Ga", 0.25, 0.0, 0.1687], ["Ga", 0.0, 0.75, 0.1687], ["Ga", 0.25, 0.5, 0.1687], ["Ga", 0.5, 0.25, 0.1687], ["Ga", 0.75, 0.0, 0.1687], ["Ga", 0.5, 0.75, 0.1687], ["Ga", 0.75, 0.5, 0.1687], ["As", 0.125, 0.125, 0.1265], ["As", 0.375, 0.375, 0.1265], ["As", 0.125, 0.625, 0.1265], ["As", 0.375, 0.875, 0.1265], ["As", 0.625, 0.125, 0.1265], ["As", 0.875, 0.375, 0.1265], ["As", 0.625, 0.625, 0.1265], ["As", 0.875, 0.875, 0.1265], ["Ga", 0.0019, 0.9979, 0.0837], ["Ga", 0.2481, 0.2538, 0.0849], ["Ga", 0.0023, 0.5017, 0.0854], ["Ga", 0.2494, 0.7526, 0.0819], ["Ga", 0.4983, 0.0032, 0.0821], ["Ga", 0.7477, 0.2468, 0.0845], ["Ga", 0.4985, 0.4998, 0.0847], ["Ga", 0.7472, 0.7547, 0.0847], ["As", 0.1247, 0.3808, 0.0437], ["As", 0.37, 0.1348, 0.0414], ["As", 0.1272, 0.8836, 0.0367], ["As", 0.3758, 0.6228, 0.0417], ["As", 0.61, 0.3606, 0.0424], ["As", 0.8735, 0.1219, 0.0439], ["As", 0.6294, 0.8784, 0.0392], ["As", 0.8839, 0.6361, 0.0441], ["Ga", 0.0013, 0.2484, 0.0048], ["Ga", 0.213, 0.0564, 0.9984], ["Ga", 0.9822, 0.7791, 0.9954], ["Ga", 0.2581, 0.4894, 0.999], ["Ga", 0.4533, 0.2791, 0.9941], ["Ga", 0.7739, 0.9891, 0.9976], ["Ga", 0.5199, 0.7292, 0.0022], ["Ga", 0.7401, 0.503, 0.0174], ["O", 0.455, 0.9788, 0.5572], ["Ga", 0.1868, 0.4673, 0.5398], ["O", 0.0916, 0.0094, 0.7942], ["O", 0.4312, 0.853, 0.6386], ["B", 0.1813, 0.0829, 0.7855], ["O", 0.6922, 0.7677, 0.7643], ["B", 0.5386, 0.6047, 0.8712], ["O", 0.8758, 0.882, 0.9686], ["O", 0.5213, 0.4376, 0.6357], ["Ga", 0.9056, 0.7692, 0.8215], ["B", 0.5814, 0.9741, 0.7221], ["O", 0.6177, 0.5926, 0.5253], ["Ga", 0.3326, 0.8697, 0.4907], ["O", 0.8221, 0.754, 0.869], ["B", 0.7561, 0.3598, 0.6648], ["O", 0.2499, 0.7183, 0.4717], ["O", 0.6535, 0.6244, 0.8604], ["B", 0.3436, 0.2823, 0.6672], ["B", 0.7658, 0.6686, 0.7639], ["B", 0.929, 0.8286, 0.4842], ["O", 0.2517, 0.2578, 0.4726], ["N", 0.7023, 0.9696, 0.7372], ["O", 0.9833, 0.8708, 0.5171], ["B", 0.5394, 0.3522, 0.7533], ["Ga", 0.2147, 0.2448, 0.6028], ["O", 0.4637, 0.7701, 0.9548], ["B", 0.7566, 0.2617, 0.5967], ["O", 0.4376, 0.7498, 0.5794], ["B", 0.1421, 0.5109, 0.7797], ["O", 0.8916, 0.3447, 0.9781], ["Ga", 0.5398, 0.91, 0.5955], ["B", 0.3809, 0.7625, 0.6149], ["O", 0.4191, 0.3139, 0.8389], ["O", 0.8725, 0.2687, 0.5905], ["O", 0.8911, 0.7136, 0.4817], ["Ga", 0.3536, 0.9287, 0.856], ["B", 0.2619, 0.1863, 0.7279], ["Ga", 0.7506, 0.2007, 0.5167], ["B", 0.1167, 0.9121, 0.8829], ["B", 0.9118, 0.3564, 0.4803], ["Ga", 0.2003, 0.0958, 0.4915], ["O", 0.9198, 0.4708, 0.463], ["O", 0.1723, 0.5631, 0.5828], ["O", 0.4354, 0.664, 0.7839], ["O", 0.5304, 0.2193, 0.9521], ["B", 0.0888, 0.908, 0.5328], ["B", 0.1565, 0.9814, 0.6039], ["O", 0.3915, 0.3824, 0.4448], ["O", 0.4566, 0.2476, 0.6808], ["N", 0.2025, 0.8604, 0.8565], ["O", 0.4993, 0.8915, 0.7264], ["O", 0.66, 0.8067, 0.5826], ["O", 0.4682, 0.7853, 0.501], ["O", 0.213, 0.087, 0.5984], ["O", 0.0039, 0.4874, 0.942], ["O", 0.6574, 0.7476, 0.4761], ["O", 0.3273, 0.0825, 0.8841], ["O", 0.4975, 0.1858, 0.6022], ["B", 0.1668, 0.7964, 0.8234], ["B", 0.7198, 0.6097, 0.9539], ["B", 0.4751, 0.1757, 0.7169], ["Ga", 0.9827, 0.9637, 0.7583], ["N", 0.2426, 0.2578, 0.6925], ["B", 0.7326, 0.6872, 0.883], ["B", 0.4095, 0.4324, 0.6188], ["B", 0.9423, 0.6257, 0.6774], ["N", 0.5733, 0.946, 0.4677], ["O", 0.7217, 0.5879, 0.7341], ["B", 0.7765, 0.5583, 0.695], ["N", 0.5118, 0.4615, 0.7625], ["O", 0.1746, 0.2993, 0.844], ["O", 0.2563, 0.7836, 0.7039], ["Ga", 0.4146, 0.7998, 0.6922], ["O", 0.4678, 0.6698, 0.8927], ["Ga", 0.9472, 0.581, 0.5048], ["O", 0.1703, 0.1544, 0.7516], ["O", 1.0, 0.8853, 0.879], ["B", 0.488, 0.3756, 0.8647], ["O", 0.6028, 0.5567, 0.4555], ["B", 0.5763, 0.2364, 0.9167], ["N", 0.7051, 0.4724, 0.6709], ["B", 0.9134, 0.5733, 0.5886], ["O", 0.6403, 0.6066, 0.6172], ["O", 0.3726, 0.1479, 0.7371], ["B", 0.2721, 0.5929, 0.6013], ["B", 0.262, 0.0425, 0.9185], ["O", 0.2805, 0.0883, 0.8088], ["O", 0.0078, 0.3338, 0.5039], ["O", 0.8983, 0.892, 0.45], ["O", 0.0911, 0.2867, 0.6413], ["O", 0.7653, 0.0704, 0.6765], ["O", 0.0039, 0.696, 0.9494], ["Ga", 0.9962, 0.3656, 0.6008], ["B", 0.3226, 0.3604, 0.4769], ["O", 0.5596, 0.2462, 0.7441], ["O", 0.9235, 0.5144, 0.5525], ["O", 0.3583, 0.046, 0.5001], ["O", 0.1525, 0.9273, 0.64], ["Ga", 0.5776, 0.1612, 0.6479], ["B", 0.3798, 0.7696, 0.7967], ["O", 0.0963, 0.1478, 0.9794], ["O", 0.8457, 0.8939, 0.7876], ["O", 0.8985, 0.0691, 0.7303], ["B", 0.7093, 0.0693, 0.918], ["O", 0.1797, 0.9253, 0.5056], ["O", 0.8813, 0.6868, 0.5906], ["Ga", 0.5464, 0.6116, 0.7395], ["O", 0.0816, 0.1441, 0.524], ["Ga", 0.303, 0.1997, 0.8467], ["Ga", 0.1521, 0.7436, 0.745], ["B", 0.7934, 0.0401, 0.7159], ["B", 0.4617, 0.7789, 0.9154], ["O", 0.9371, 0.5023, 0.6212], ["O", 0.9083, 0.518, 0.7028], ["O", 0.4864, 0.5003, 0.8528], ["B", 0.7334, 0.9811, 0.6506], ["O", 0.5526, 0.3445, 0.8954], ["O", 0.4491, 0.8804, 0.8958], ["N", 0.1197, 0.3253, 0.5632], ["O", 0.8584, 0.3242, 0.6834], ["N", 0.6783, 0.2343, 0.5652], ["B", 0.1594, 0.3874, 0.82], ["O", 0.0622, 0.7485, 0.8126], ["B", 0.6515, 0.0419, 0.4721], ["N", 0.2819, 0.6957, 0.626], ["B", 0.5562, 0.1993, 0.5677], ["B", 0.9032, 0.4447, 0.9578], ["O", 0.6489, 0.1586, 0.8975], ["O", 0.3088, 0.0514, 0.9541], ["Ga", 0.1639, 0.7751, 0.6555], ["O", 0.6347, 0.0131, 0.6278], ["O", 0.1135, 0.5844, 0.5048], ["B", 0.5646, 0.8313, 0.4833], ["O", 0.5466, 0.0805, 0.7007], ["O", 0.1538, 0.9896, 0.9116], ["O", 0.0305, 0.8344, 0.7323], ["N", 0.3303, 0.3385, 0.6296], ["O", 0.4335, 0.8587, 0.8135], ["Ga", 0.5741, 0.6704, 0.5687], ["O", 0.648, 0.621, 0.9862], ["O", 0.2484, 0.4753, 0.8042], ["O", 0.1294, 0.0929, 0.4407], ["O", 0.787, 0.8778, 0.6502], ["B", 0.1263, 0.3015, 0.6798], ["O", 0.3117, 0.432, 0.5089], ["O", 0.3495, 0.8912, 0.4355], ["B", 0.9426, 0.3991, 0.6973], ["Ga", 0.8752, 0.886, 0.9127], ["O", 0.066, 0.4327, 0.7983], ["O", 0.824, 0.6618, 0.6734], ["O", 0.0455, 0.6695, 0.6706], ["Ga", 0.7652, 0.7443, 0.6213], ["O", 0.1004, 0.9224, 0.5723], ["O", 0.2536, 0.7664, 0.7925], ["O", 0.7623, 0.9838, 0.8955], ["O", 0.6344, 0.1289, 0.4435], ["O", 0.1757, 0.5871, 0.9658], ["O", 0.4966, 0.1734, 0.5324], ["O", 0.793, 0.5116, 0.9574], ["O", 0.8533, 0.647, 0.7881], ["O", 0.1188, 0.6127, 0.4343], ["O", 0.719, 0.6872, 0.9235], ["B", 0.7445, 0.8795, 0.7645], ["B", 0.0647, 0.5917, 0.9523], ["B", 0.4383, 0.0668, 0.5309], ["O", 0.0546, 0.3656, 0.7049], ["Ga", 0.4086, 0.5053, 0.8031], ["B", 0.0669, 0.2594, 0.5297], ["O", 0.1404, 0.583, 0.75], ["O", 0.3754, 0.5239, 0.5947], ["O", 0.7068, 0.2777, 0.637], ["O", 0.728, 0.0494, 0.5034], ["B", 0.1627, 0.6362, 0.4709], ["N", 0.8122, 0.2858, 0.4753], ["B", 0.6154, 0.5109, 0.6408], ["O", 0.4962, 0.6612, 0.6933], ["O", 0.7165, 0.0767, 0.958], ["O", 0.3586, 0.3913, 0.9749], ["B", 0.6202, 0.626, 0.4867]]}, "definitions": "The barrier for holes is the channel's valence edge less the insulator's, and that for electrons is the insulator's conduction edge less the channel's. By our own rule, the glass's valence edge passes over one filled level for every 20 anions, which in oxides usually puts it 0.2 to 0.7 eV under the highest, and with nitrogen can put it further. Its conduction edge passes over up to as many empty levels that are spread over fewer than ten atoms.", "run_times": ["r²SCAN and HSE06 on the channel's crystal in our DFT code (8 atoms): 46 s on 16 vCPUs (Intel Xeon).", "melt, quench and vibrations of the glass with PET-MAD, 6 runs (131 atoms): 2,959 to 3,102 s each on 4 vCPUs (AMD EPYC).", "r²SCAN relaxation of the glass in our DFT code, 6 runs (131 atoms): 230 to 887 s each on 16 vCPUs (AMD EPYC, Intel Xeon).", "levels of the glass in our DFT code, once with HSE06 and twice with dielectric-dependent PBE0, 6 runs (131 atoms): 366 to 806 s each on 16 vCPUs (AMD EPYC, Intel Xeon).", "melt and quench of the insulator on the channel with PET-MAD, 10 runs (267 atoms): 1,077 to 2,590 s each on 16 vCPUs (AMD EPYC).", "r²SCAN relaxation of the stack in our DFT code, 10 runs (267 atoms): 258 to 478 s each on 16 vCPUs (AMD EPYC, Intel Xeon)."]}